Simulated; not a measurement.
{"fragment": "Rh(CH2CHCHCH2)Cp", "formula": "RhC9H11", "covered_by": "H*, 20 in the cell, or 12.7 a nm²", "abbreviations": {"Cp": "cyclopentadienyl, C5H5"}, "face": "Rh(111)", "about": "Part of a network of reactions for the thermal atomic layer deposition of Rh on itself. The slab was cut from the crystal at rev-vdW-DF2's lattice (a = 3.811 Å), and is 6.6 Å thick, with its lowest 50% of atoms held. In rev-vdW-DF2's tests of this slab with Cl, CO and an adatom, a finer k-mesh than the energies' moved an energy of adsorption by up to 0.01 eV (0.6%), a wider cell (where the site was the same) by 0.04 eV (2.1%), and more held layers by 0.06 eV (3.0%), where the percentages are of those energies' mean size. The clean slab has no moment in rev-vdW-DF2, but r²SCAN+rVV10 has a magnetic state that is 3 meV an atom lower, which isn't used.", "method": "Plane-wave PAW DFT in our DFT code. rev-vdW-DF2 made the structures and vibrations, from starts that learned potentials proposed, and r²SCAN+rVV10, optB88-vdW and RPBE are single points on those structures. optB88-vdW is close kin to rev-vdW-DF2, so their agreement shows little. RPBE has no dispersion, so it binds large fragments too weakly, to the slab and to each other. A star marks what is adsorbed. Energies are electronic, with no zero-point energy unless they say so. PET-MAD ran with D3 dispersion. The slab is Rh100, with its lowest 50 atoms held, in a cell of 1.57 nm² by 27.5 Å, with a dipole correction. Its k-mesh is 2×2 shifted for structures and 3×3 for energies, which are extrapolated from a Gaussian smearing of 0.2 eV. Each energy had a search for lower electronic states. rev-vdW-DF2's also tested for a magnet, and the other methods have spin only where it found one. In a bond or a structure the slab's atoms are marked (s) and the layer's (l), and z is from the slab's highest atom under the layer alone. Atoms count as bonded within 1.22 times the sum of their covalent radii plus 0.1 Å, and hollows of different stacking aren't told apart. Wavenumbers are with the slab held still, so by the reduced mass the stretch of a bond to one of its atoms is too low, by up to about half where that atom is much the lighter. The layer is held still too, so the stretch of a heavy atom's bond to one of its light atoms can be several times too low. The layer's copies are spectators, and whatever the equation names is added to them. Every structure has that same count, which stay whole on the slab but are arranged anew, and its energy is taken against the layer alone, as its own search arranged it, which needn't be the lowest way. What is added can squeeze the spectators into the rest of a small cell, which can cost more than on a wide face at this coverage. Only a metal atom that is added, bare or in a complex, may bond to spectators, and not if one of its ligands is their like. Any other bond to one counts as another species, and so as another step. Whether such a layer would form, or last at a process's temperature, isn't tested here.", "the_layer_alone_in_rev-vdW-DF2": {"copies_by_their_bonds": {"H to 3 Rh": 20}}, "known_errors": ["Against 9 binding energies of H, O and small molecules on Ru, Rh and Ir, derived from measurements, the mean absolute error was 0.33 eV (29% of the mean size) in rev-vdW-DF2, 0.49 (43%) in r²SCAN+rVV10, 0.33 (29%) in optB88-vdW and 0.29 (25%) in RPBE. In rev-vdW-DF2, all of them were too strong. RPBE's error is mostly that of NH₃ and two alkanes, which it binds too weakly or not at all. In rev-vdW-DF2, 7 differences between them of over 0.2 eV (0.61 on average) were 25% off, and 100% had the right sign. So rev-vdW-DF2 missed our pass mark (0.2 eV and 25%, with differences under 50% off and 85% right in sign). Trends between faces are barely tested. No measured case had a halogen, a precursor or a large ligand, or was on Mo or a compound.", "In all 26 whole reactions that were checked against tabulated enthalpies (of metal halides, carbonyls and RuO₄), all four methods put the way from the gaseous precursor to the film too far uphill, by a mean 1.6 to 1.9 eV a molecule (47% to 57% of the mean size). Their spread doesn't show this error, and how it's shared among the steps is unknown.", "That check is of clean faces. Among spectators only two values were checked, water's binding among O on Ru and CO's barrier to burning among O on Rh (with 0.44 of a layer, against the measured 0.5), and the mean absolute error was 0.18 eV (20% of the mean size) in rev-vdW-DF2, 0.33 (37%) in r²SCAN+rVV10, 0.18 (21%) in optB88-vdW and 0.27 (30%) in RPBE. These are too few for a pass.", "A lower arrangement may exist. A fragment that is no step's reactant has seldom had such a start.", "Of 161 random states and tops on covered faces, a search twice as long from another seed found one lower by over 0.1 eV for 29 (18%), by 1.12 eV at most, and only a higher one for 25. It found one for 1 of the 2 that had none.", "In 14 random cases with no spin in the narrower cells, VASP's r²SCAN+rVV10 gave the saddles' heights over their two ends within 0.008 eV of this program's on average (1.0% of their mean size), and 0.04 eV at worst."], "search": "The learned potential PET-MAD relaxed 56 starts, and then 32 changes to the lowest. The starts brought the free molecule down onto the layer or into a hole in it, or took its poses from the clean face, so a lower form may lie behind a barrier. One more had DFT's state on the clean face, held while the spectators settled. Some were set aside, as it broke up (2 starts). Another learned potential relaxed the lowest again. DFT relaxed 6 of the proposed structures.", "reaction": "Rh(CH2CHCHCH2)Cp(g) → Rh(CH2CHCHCH2)(Cp)*", "its_energy_eV": {"covered": {"rev-vdW-DF2": -1.94, "r²SCAN+rVV10": -2.32, "optB88-vdW": -1.96, "RPBE": 0.44, "range": "2.76 eV, 166% of their mean size (0.38 eV without RPBE)", "signs": "differ, but only by RPBE's"}, "clean": {"rev-vdW-DF2": -2.83, "r²SCAN+rVV10": -3.29, "optB88-vdW": -2.8, "RPBE": -0.57}}, "rise_from_the_clean_face_eV": {"rev-vdW-DF2": 0.89, "r²SCAN+rVV10": 0.97, "optB88-vdW": 0.84, "RPBE": 1.01, "range": "0.17 eV, 18% of their mean size (0.13 eV without RPBE)", "signs": "agree"}, "entrance": "PET-MAD pressed the molecule through the layer onto the slab and lifted it off in several ways, and DFT relaxed only the highest point of the lowest one or two, with the height of its centre held and springs that keep its bonds from stretching far, which can raise it. A point whose layer then moved by over 0.8 Å is passed over, so the easiest way in may be lower. It lay 3.2 Å from the slab, and at -0.41 eV against the free molecule in rev-vdW-DF2. So no clear barrier over the gas was seen, but the potential may hide one further in.", "in_rev-vdW-DF2": {"bonded": "Rh to 3 Rh; C to 1 Rh (×4)", "bonded_on_the_clean_face": "Rh to 3 Rh; C to 1 Rh (×5)", "bonds_to_the_slab_Å": {"Rh1–Rh(s)": [2.54, 2.63, 2.78], "C12–Rh(s)": [2.22], "C16–Rh(s)": [2.12], "C18–Rh(s)": [2.15], "C20–Rh(s)": [2.22]}, "own_bonds_Å": {"Rh1–C2": 2.22, "Rh1–C5": 2.15, "C2–C5": 1.41, "Rh1–C7": 2.15, "C5–C7": 1.44, "Rh1–C9": 2.19, "C7–C9": 1.42, "Rh1–C14": 2.2, "C12–C14": 1.49, "C14–C16": 1.5, "C16–C18": 1.49, "C12–C20": 1.43, "C18–C20": 1.47}, "bader_charge_e": 0.18, "bader_charges_e": {"Rh1": 0.37, "C2": -0.09, "C5": -0.06, "C7": -0.07, "C9": -0.08, "C12": -0.06, "C14": -0.08, "C16": -0.08, "C18": -0.08, "C20": -0.09}, "work_function_eV": {"the_layer_alone": 5.44, "with_it": 4.48}, "wavenumbers_cm-1": "51 67 89 105 133 136 167 195 218 272 294 300 326 365 387 420 460 536 578 605 732 734 750 751 809 823 839 878 889 907 916 926 931 934 942 965 991 1014 1035 1043 1045 1173 1181 1217 1221 1242 1321 1332 1369 1413 1466 1473 2908 3024 3026 3029 3042 3066 3077 3077 3091 3110 3114", "to_the_nearest_spectators_Å": ["C12–H(l) 2.40", "H17–H(l) 2.54", "H21–H(l) 2.62"], "structure_Å": "Rh1 0.00 0.00 2.11; C2 1.19 -0.74 3.83; H3 1.99 -1.46 3.63; H4 0.46 -1.04 4.58; C5 1.46 0.62 3.56; H6 2.44 0.93 3.19; C7 0.39 1.58 3.52; H8 0.60 2.58 3.12; C9 -0.94 1.15 3.72; H10 -1.75 1.83 3.44; H11 -1.19 0.43 4.50; C12 -0.98 -3.04 2.35; H13 -0.04 -3.43 2.76; C14 -1.39 -1.63 2.60; H15 -1.36 -1.42 3.68; C16 -2.80 -1.59 2.09; H17 -3.46 -0.81 2.49; C18 -3.32 -2.98 2.05; H19 -4.24 -3.22 2.59; C20 -2.14 -3.85 2.18; H21 -2.21 -4.90 2.47; Rh(s) 0.18 -1.30 -0.06; Rh(s) -1.15 0.98 -0.04; Rh(s) 1.51 1.00 -0.01; Rh(s) -1.16 -3.61 0.21; Rh(s) -2.51 -1.29 0.01; Rh(s) -3.81 -3.59 0.05; H(l) 0.30 -4.50 0.93; H(l) -5.17 0.24 0.94; H(l) -1.13 -6.75 0.95"}, "doubts": ["Some of these results are doubtful; see the notes after them."], "notes_on_the_results": {"doubts": ["Rh(CH2CHCHCH2)(Cp)* has a ring that lies on the surface, and holds its Rh by only one carbon, so it's well on the way to splitting.", "In rev-vdW-DF2 1 of 6 starts of Rh(CH2CHCHCH2)(Cp)* didn't stay as they were. The lowest of those became Rh(CH2CHCHCH2)* + (Cp)*, 0.46 eV above the given state, which may be short-lived.", "Rh(CH2CHCHCH2)(Cp)* on the clean face has a ring that lies on the slab, and holds its Rh by only one carbon, so it's well on the way to splitting.", "In rev-vdW-DF2 2 of 5 starts of Rh(CH2CHCHCH2)(Cp)* on the clean face didn't stay as they were. The lowest of those became Rh(CH2CHCHCH2)* + (Cp)*, 0.44 eV below the given state, which may be short-lived."]}, "run_times": ["a search for a fragment's layers with the learned potential PET-MAD (137 atoms): 1,607 s on 16 vCPUs (AMD EPYC).", "anneals by molecular dynamics, and relaxations with a learned potential, and not DFT (120 atoms): 125 s on one shared H100.", "relaxations with a learned potential, and not DFT, 2 runs (120 to 141 atoms): 1 to 2 s each on one shared H100.", "rev-vdW-DF2 relaxation of a slab in our DFT code, 10 runs (120 to 141 atoms): 61 to 1,295 s each on 16 vCPUs (AMD EPYC, Intel Xeon).", "rev-vdW-DF2 single point on a slab in our DFT code, with a search for lower electronic states, 4 runs (120 to 141 atoms): 51 to 2,064 s each on 16 vCPUs (AMD EPYC, Intel Xeon).", "a search for a fragment's poses with the learned potential PET-MAD (121 atoms): 1,165 s on 16 vCPUs (AMD EPYC).", "a search for a fragment's poses among spectators with the learned potential PET-MAD (141 atoms): 1,636 s on 16 vCPUs (Intel Xeon).", "a search for spectators' places around a held fragment with the learned potential PET-MAD (141 atoms): 132 s on 16 vCPUs (AMD EPYC).", "r²SCAN+rVV10 single point on a slab in our DFT code, with a search for lower electronic states, 3 runs (120 to 141 atoms): 568 to 1,096 s each on 16 vCPUs (AMD EPYC, Intel Xeon).", "optB88-vdW single point on a slab in our DFT code, with a search for lower electronic states, 3 runs (120 to 141 atoms): 106 to 379 s each on 16 vCPUs (AMD EPYC, Intel Xeon).", "RPBE single point on a slab in our DFT code, with a search for lower electronic states, 3 runs (120 to 141 atoms): 115 to 292 s each on 16 vCPUs (AMD EPYC, Intel Xeon).", "rev-vdW-DF2 force constants of an adsorbate by finite differences in our DFT code, 4 runs (141 atoms): 1,173 to 1,580 s each on 16 vCPUs (AMD EPYC).", "rev-vdW-DF2 relaxation with a molecule's height held in our DFT code, with the learned potential PET-MAD choosing the steps, 2 runs (141 atoms): 362 to 1,948 s each on 16 vCPUs (AMD EPYC, Intel Xeon).", "a run of our DFT code that needed more memory (141 atoms): 1,525 s on 16 vCPUs (AMD EPYC).", "rev-vdW-DF2 single point on a slab in our DFT code, with a search for lower electronic states (141 atoms): 546 s on 32 vCPUs (AMD EPYC)."]}